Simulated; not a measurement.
{"formula": "Pb2O3", "space_group": "P2_1/c", "property": "relaxed structure and ground state", "method": {"name": "PBE0", "program": "dft", "in_general": "The crystal is relaxed with density functional theory in a plane-wave PAW code, using PBE0, a hybrid functional with a quarter of exact exchange, with spin. DFT starts from a learned potential's guess (PET-MAD or PET-OMat) where that lies near the starting structure, and from the starting structure too where the guess goes far. A few collinear magnetic orders are tried wherever a moment survives, and the relaxation keeps the starting symmetry unless such an order lowers it. All this is at 0 K, for perfectly ordered crystals, without zero-point energy, spin–orbit coupling, a Hubbard U or long-range dispersion forces. Here r²SCAN relaxes each crystal first and searches its magnetic orders. PBE0 then relaxes it again on a coarser k-mesh, and its energy is corrected to the usual mesh by the change that r²SCAN shows between the two. In HSE06, where we tested it, that leaves an error of about 2 meV per atom in an insulator, and up to 20 in a metal. Where both functionals give a crystal no moments and a gap of over 0.15 eV, and r²SCAN shows that the coarser mesh displaces its structure, that is corrected in the same way.", "caveats": ["Here k is in the reciprocal axes of the conventional cell. PBE0 is meant for wide gaps. In our tests, those that it put under 5 eV were 0.5 eV too wide on average, though ZnO's and AgCl's were a little too narrow.", "Spin–orbit coupling, which is left out, may narrow this gap. In our tests on 186 insulators with lead, pooled over methods from PBE and r²SCAN to hybrids and G₀W₀, it took 0.3 eV off the gap in the median, and up to 1.4."]}, "values": {"volume_Å3_per_atom": 15.58, "density_g_per_cm3": 9.86, "formation_energy_eV_per_atom": -0.899, "band_gap_eV": 2.77, "least_direct_gap_eV": 2.97, "magnetic_order": "none"}, "structure": {"cell": {"a": 7.606, "b": 5.649, "c": 7.875, "beta": 112.93}, "sites": [["Pb", "4e", 0.0852, 0.2458, 0.1161], ["Pb", "4e", 0.386, 0.7435, 0.8445], ["O", "4e", 0.0583, 0.072, 0.3569], ["O", "4e", 0.1882, 0.5889, 0.5517], ["O", "4e", 0.3637, 0.1275, 0.7566]], "relaxed_in": "PBE0", "starting_structure": "a calculated one from the Materials Project", "before_relaxation": {"space_group": "P2_1/c", "cell": {"a": 7.601, "b": 5.681, "c": 7.851, "beta": 112.93}, "sites": [["Pb", "4e", 0.0886, 0.2456, 0.1171], ["Pb", "4e", 0.3877, 0.7417, 0.8539], ["O", "4e", 0.0663, 0.0675, 0.3596], ["O", "4e", 0.1906, 0.5912, 0.5504], ["O", "4e", 0.3687, 0.1269, 0.7651]]}}, "notes_on_the_results": {"notes": ["Relaxed Pb₂O₃: space group P2_1/c, 20 atoms in the primitive cell, 15.58 Å³ per atom, 9.86 g/cm³", "Neighbours: Pb1 has 6 O at 2.10 to 2.22 Å [PbO₆ octahedron, angles 80 to 96°]. Pb2 has 4 O (3 at 2.26 to 2.42 and 1 at 2.78 Å) [PbO₄, with angles of 82 to 164°; 2 more O at 3.06 to 3.10 Å]. O1 has 3 Pb (1 at 2.19, 1 at 2.21 and 1 at 2.22 Å). O2 has 4 Pb (3 at 2.17 to 2.37 and 1 at 2.78 Å). O3 has 3 Pb (1 at 2.10, 1 at 2.26 and 1 at 2.42 Å). The shortest Pb–Pb distance is 3.30 Å.", "Formation energy: −0.899 eV per atom, from fcc Pb (space group Fm-3m) and O₂ molecules.", "Magnetism: no moments.", "r²SCAN had relaxed the crystal to 15.63 Å³ per atom.", "Band gap (PBE0): 2.77 eV, indirect, from a point near k = (0, 0.17, 0) to the zone-boundary point k = (0.5, 0, 0). The least direct gap is 2.97 eV, at the zone-boundary point k = (0.5, 0, 0). Spin–orbit coupling, which is left out, may narrow this gap. In our tests on 186 insulators with lead, pooled over methods from PBE and r²SCAN to hybrids and G₀W₀, it took 0.3 eV off the gap in the median, and up to 1.4. On this structure r²SCAN's gap is 1.49 eV, and its least direct gap is 1.64 eV. Here k is in the reciprocal axes of the conventional cell. PBE0 is meant for wide gaps. In our tests, those that it put under 5 eV were 0.5 eV too wide on average, though ZnO's and AgCl's were a little too narrow."]}, "run_times": {"this_calculation": ["r²SCAN single point, 2 runs (20 atoms): 14 s (36 k-points, spin-polarised) and 14 s (24 k-points) on 4 vCPUs (AMD EPYC).", "r²SCAN single point, 2 runs (20 atoms): 8 s (192 k-points) and 12 s (120 k-points) on 16 vCPUs (AMD EPYC).", "r²SCAN relaxation (20 atoms, 36 k-points, 7 steps): 8 s on 16 vCPUs (AMD EPYC).", "PBE0 relaxation (20 atoms, 24 k-points, 7 steps): 66 s on 16 vCPUs (AMD EPYC).", "r²SCAN single point with band energies, 2 runs (20 atoms, 36 k-points): 5 s (bands at 50 k-points) and 12 s (bands at 93 k-points) on 16 vCPUs.", "PBE0 single point with band energies (20 atoms, 75 k-points, bands at 3 k-points): 89 s on 16 vCPUs (Intel Xeon).", "Together these used 55 vCPU-minutes."]}}